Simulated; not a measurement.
{"property": "adsorption energy", "adsorbate": "AsH3", "adsorbate_name": "arsine", "adsorbate_formula": "H3As", "surface": "a free monolayer of h-BN", "series": ["Adsorption of the hydrides of Ge, As, Se and Br on a free monolayer of h-BN, changing the element", "Adsorption of the hydrides of group 15 on a free monolayer of h-BN, changing the element", "Adsorption of AsH3 on layered materials, changing the material"], "definition": "The energy of the slab with one adsorbate, less those of the relaxed clean slab and the free adsorbate, so that a negative one means binding. It has no zero-point, thermal or spin–orbit term.", "method": "Plane-wave PAW DFT, with a dipole correction and Gaussian smearing of 0.01 eV, extrapolated to none. r²SCAN+rVV10 relaxed the slabs at a cutoff of 570 eV with the Γ point. rev-vdW-DF2, RPBE-D3, HSE06-D3 and ωB97M-V are self-consistent single points on those structures, at 510 eV (570 for ωB97M-V). D3 is the dftd3 library's, with zero damping for RPBE and Becke–Johnson damping for HSE06. The free adsorbate is in a box, at Γ. The DFT code's cutoffs are the middle of a smooth edge, and its single points have its search for lower electronic states. The slab's runs have no spin, and that with the adsorbate was tested for a magnetic state.", "slab": "The sheet has the bulk crystal's lattice, and one atom is held so that it can't drift. Its cell has 25 B and 25 N, and one adsorbate on one side, which is 0.74 per nm².", "search": "The learned potential PET-MAD with D3 proposed poses from 80 starts and 48 further moves. DFT took a few steps in 10 trials, and went on to relax 4. The search was for the whole molecule, and didn't look for its reactions, whose products may lie much lower. Starts were put in contact, so a barrier may lie between the gas and a structure here.", "known_errors": "Against 9 measured energies of hydrocarbons, N₂ and CO on graphite or graphene, r²SCAN+rVV10 passed our check. It missed them by 0.01 eV on average (3% of their mean), and changes between like cases by 0.02 eV (7%). The other methods' errors in the energies were 6% in rev-vdW-DF2 and 6% in RPBE-D3. None of those adsorbates had As, so this case counts as unchecked. In 76 adsorptions of molecules on silicon and, less often, its oxide and nitride, mostly weak ones, the mean differences from our values corrected to CCSD(T) were 8% (0.05 eV) for r²SCAN+rVV10, 10% for rev-vdW-DF2, 12% for ωB97M-V, 15% for RPBE-D3 and 17% for HSE06-D3. In 70 random cases, two searches that were at least as thorough as this one differed by over 0.05 eV in five (by up to 1.2 eV, or about 50%), and in a sixth only one of them found a minimum with the molecule whole. So a lower structure is missed in a few per cent or more. In 25 cases, 1.3 to 2 times the area moved the energy by 0.02 eV on average (1%), and 0.19 at most. In 27 cases on nine crystalline faces, a slab half as thick again moved it by 0.01 eV on average (1%) and 0.08 at most, but on rutile TiO₂(110) the thickness moved it by up to 0.3 eV (12%).", "adsorption_energy_eV": {"r²SCAN+rVV10": -0.2, "rev-vdW-DF2": -0.19, "RPBE-D3": -0.21, "HSE06-D3": -0.25, "ωB97M-V": -0.23}, "agreement": "The 5 functionals agree on the sign. They span 0.06 eV, or 30% of r²SCAN+rVV10's value.", "in_r²SCAN+rVV10": {"geometry": {"about": "A bond here is a distance within 0.4 Å of the sum of two covalent radii, or 0.3 Å with H.", "binding": "No atom of it is within bonding distance of the surface, and it has no ordinary hydrogen bond.", "pair_that_comes_nearest_to_a_bond_ang": {"adsorbate As to surface N": 3.4}, "height_of_its_lowest_As_over_the_outermost_B_and_N_ang": 3.37, "its_most_changed_bonds_free_and_adsorbed_ang": {"As–H": [[1.516, 1.518], [1.516, 1.517], [1.516, 1.517]]}, "largest_move_in_the_slab_but_for_H_ang": {"N": 0.01}, "shortest_distance_to_its_periodic_images_ang": 10.43}, "parts_of_the_energy_eV": {"straining_the_slab": 0.0, "straining_the_adsorbate": 0.0, "joining_the_two_in_those_shapes": -0.2}, "rVV10's_term_within_the_whole_eV": -0.12, "bader_charges_e": {"net_on_the_adsorbate's_atoms": 0.0}, "dipole_of_the_free_adsorbate_debye": 0.24, "shift_of_the_vacuum_level_on_adsorption_eV": 0.01, "vibrations": {"about": "Harmonic and unscaled. The slab is fixed. Modes against the surface are rough, and those under 100 cm⁻¹ aren't listed.", "free_per_cm": [2204, 2204, 2187, 1021, 1020, 929], "adsorbed_per_cm": [2195, 2192, 2176, 1018, 1015, 925, 170, 162], "change_of_zero_point_energy_on_adsorption_eV": 0.02}, "structure": {"about": "In Å, from the slab's nearest atom, with z along the outward normal.", "cell_ang": [[12.503, 0.0, 0.0], [-6.251, 10.828, 0.0], [0.0, 0.0, 17.0]], "adsorbate": ["As 1.44 -0.72 3.39", "H 0.87 -0.57 4.79", "H 0.77 0.55 2.92", "H 0.25 -1.56 2.94"], "nearest_atoms_of_the_slab": ["B 0.00 0.00 0.00", "N 0.00 1.44 0.01", "B 1.25 -2.17 0.00", "N 1.25 -0.72 -0.01", "N 0.00 -2.89 0.01", "B -1.25 -2.17 0.01", "B 1.25 2.17 0.01", "N -1.25 -0.72 0.01", "B 2.50 0.00 0.00", "N 2.50 1.44 0.01", "B -1.25 2.17 0.02"]}}, "orbital_levels_from_the_vacuum_eV": {"about": "A thin slab's edges differ from a thick crystal's, and may be those of either face. An empty level within 1.2 eV of the vacuum is left out.", "r²SCAN+rVV10": {"clean_slab_over_the_whole_zone": {"highest_filled": -6.03}, "free_adsorbate": {"highest_filled": -7.06}, "clean_slab_on_the_mesh": {"highest_filled": -6.44}, "with_the_adsorbate_on_the_mesh": {"highest_filled": -6.44, "shares_of_those_on_the_adsorbate": [0.0]}}, "HSE06": {"clean_slab_over_the_whole_zone": {"highest_filled": -6.57}, "free_adsorbate": {"highest_filled": -7.54}, "clean_slab_on_the_mesh": {"highest_filled": -7.0}, "with_the_adsorbate_on_the_mesh": {"highest_filled": -7.02, "shares_of_those_on_the_adsorbate": [0.0]}}}, "runs_below": "They are those on the slab with its adsorbate, and any that ran out of memory. The references' had like inputs, and are left out with their warnings. The first steps were stopped after six on purpose, which the DFT code can call a failure.", "run_times": ["search for poses with the learned potential PET-MAD-S 1.6.0 and D3 (54 atoms): 614 s on 16 vCPUs (Intel Xeon).", "r²SCAN+rVV10 first steps from several poses in the DFT code, 3 runs (54 atoms): 64 to 273 s each on 8 vCPUs (AMD EPYC, Intel Xeon).", "r²SCAN+rVV10 relaxation, 3 runs (54 atoms): 11 to 135 s each on 8 vCPUs (AMD EPYC, Intel Xeon).", "r²SCAN+rVV10 forces at displaced structures, for vibrations, in the DFT code (54 atoms): 213 s on 8 vCPUs (AMD EPYC).", "r²SCAN+rVV10 single point, 2 runs (54 atoms): 39 to 89 s each on 8 vCPUs (AMD EPYC).", "rev-vdW-DF2 and RPBE single points (54 atoms): 15 s on 8 vCPUs (AMD EPYC).", "HSE06 single point (54 atoms): 87 s on 8 vCPUs (AMD EPYC).", "ωB97M-V single point (54 atoms): 301 s on 8 vCPUs (AMD EPYC)."]}